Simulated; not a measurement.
{"formula": "Sr6Se5S", "space_group": "C2/m", "property": "effective masses", "method": {"name": "r²SCAN+rVV10 without spin–orbit coupling or phonons, as the bare bands' conductivity masses, averaged over each edge's carriers at 300 K", "program": "The DFT code and BoltzTraP2 26.3.1", "known_error": "In our tests against HSE06 with spin–orbit coupling, r²SCAN's mean masses were 8% off for the electrons of 12 semiconductors and 13% off for the holes of nine, which were mostly too light."}, "notes": ["A carrier's mass is the harmonic mean over directions.", "The distance to the next band is the least at one k-point, among the states within 0.1 eV of the edge.", "Coordinates of k are in the reciprocal axes of the conventional cell.", "The remaining notes are on the crystal's structure and ground state.", "The gap in r²SCAN+rVV10 is typically 20 to 30% too narrow, by our tests."], "values": {"electron_mass_mₑ": 0.4, "electron_density_of_states_mass_mₑ": 0.98, "effective_density_of_conduction_states_at_300_K_per_cm3": 2.4e+19, "conduction_bottom_at": "zone-boundary point k = (0.5, 0.5, −0.5)", "distance_to_the_next_conduction_band_eV": 0.58, "hole_mass_mₑ": 0.84, "hole_masses_by_direction_mₑ": {"along b": 0.83, "at 4° from the normal to the bc plane": 0.84, "at 4° from c": 0.85}, "hole_density_of_states_mass_mₑ": 1.7, "effective_density_of_valence_states_at_300_K_per_cm3": 5.5e+19, "valence_top_at": "Γ", "distance_to_the_next_valence_band_eV": 0.0}, "structure": {"cell": {"a": 7.6, "b": 13.162, "c": 7.598, "beta": 109.48}, "sites": [["Sr", "4i", 0.2546, 0, 0.7468], ["Sr", "8j", 0.2464, 0.3361, 0.7473], ["Se", "2a", 0, 0, 0], ["Se", "4g", 0, 0.3324, 0], ["Se", "4h", 0, 0.1666, 0.5], ["S", "2d", 0, 0.5, 0.5]], "relaxed_in": "r²SCAN+rVV10", "starting_structure": "a calculated one from the Alexandria database"}, "ground_state": {"method": "r²SCAN+rVV10", "program": "dft", "energy_above_hull_meV_per_atom": 4, "magnetic_order": "none"}, "notes_on_the_results": {"notes": ["Three bands meet at the valence top."]}, "run_times": {"this_property": ["r²SCAN+rVV10 single point with band energies, 6 runs (12 atoms, 3×3×3 k-mesh): from 16 s (bands at 256 k-points) to 23 s (bands at 297 k-points) on 16 vCPUs (AMD EPYC), summing to 1.9 min.", "BoltzTraP2, band interpolation and Boltzmann transport (12 atoms, 5 bands, 665 irreducible k-points): 25 s on 4 vCPUs (AMD EPYC).", "Together these used 32 vCPU-minutes."]}}